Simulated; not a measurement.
{"title": "V dissolved in Os", "series": ["Guests in Os, on the host's site", "V in elemental metals, on the host's site"], "method": "Plane-wave PAW DFT in our DFT code, in a neutral periodic cell of the ideal crystal, of fixed size, at 0 K, with no zero-point energy or spin–orbit coupling. The learned potential PET-OMat-S 1.0 proposed starting structures, and gives none of the values. r²SCAN relaxed them with quicker settings: a 3×3×2 k-mesh, a smearing of 0.2 eV, coarser grids, larger cores for a host's late metals, and plane waves that fade out around 390 eV. r²SCAN's energies are single points at those structures, on a 6×6×5 mesh (interpolated from a coarser one) with that cutoff at 570 eV and a search for lower electronic and magnetic states, and are extrapolated from a smearing of 0.1 eV to none. PBEsol, RPBE and optB86b-vdW gave single points on the coarse mesh, with spin only where r²SCAN has moments and with those structures stretched to each one's own lattice, and take r²SCAN's correction for the mesh.", "definitions": "A solution energy is that of putting one guest atom in the crystal, and is positive where that costs energy. The guest comes from body-centred cubic V. A removed host atom joins the host. A relaxation volume is by how much the defect would swell the crystal at a fixed shape (which the bulk modulus also assumes), from the cell's pressure. The strain energy is roughly what that swelling would take off the solution energy, and hasn't been taken off. A route's highest saddle includes the making of any vacancy, and so is its activation energy in equilibrium, along its easiest direction. Routes and sites that aren't listed aren't compared, and may be lower.", "known_errors": "These solution energies haven't been checked against measurements. In metals, solutes' activation energies by vacancies were on average 6% off the measured ones, and their differences 74%. That misses our mark for the differences. In tests, a final mesh 1.6 times as dense moved 9 solution energies by 0.03 eV on average (0.9% of their size, and 0.06 eV at most). Cells of twice the size moved 15 solution energies by 0.05 eV on average (1.4% of their size, and 0.19 eV at most). VASP in our DFT code's place moved 9 solution energies by 0.01 eV on average (0.3% of their size, and 0.03 eV at most).", "host": {"name": "Os", "structure": "hexagonal close-packed", "space_group": "P6_3/mmc (194)", "r²SCAN lattice constants, Å": [2.738, 2.738, 4.318], "r²SCAN bulk modulus, GPa": 427, "supercell": "96 sites, at least 10.95 Å from their images"}, "sites": {"on the Os site": {"solution energy, eV": {"r²SCAN": -0.9, "PBEsol": -0.81, "RPBE": -0.83, "optB86b-vdW": -0.86}, "agreement": "r²SCAN, PBEsol, RPBE and optB86b-vdW put it from -0.90 to -0.81 eV, a spread of 10% of r²SCAN's value.", "in r²SCAN": {"guest's nearest atoms' distances, Å": {"Os": [2.66, 2.66, 2.66, 2.66, 2.67, 2.67, 2.74, 2.74, 2.74, 2.74, 2.74, 2.74]}, "guest's Bader charge, e": 1.26, "guest's Bader volume, Å³": 8.5, "guest's moment, μB": 0.0, "relaxation volume, Å³": -0.9, "those distances in the perfect crystal, Å": {"Os": [2.68, 2.68, 2.68, 2.68, 2.68, 2.68, 2.74, 2.74, 2.74, 2.74, 2.74, 2.74]}, "guest's distance from the site, Å": 0.0, "largest move of a host atom, Å": 0.01, "strain energy of the fixed cell, eV": 0.0, "atoms around the guest (x y z from it, Å)": "Os 1.36 -0.79 -2.15; Os -1.36 -0.79 -2.15; Os 0.00 1.57 -2.15; Os -1.36 -0.79 2.15; Os 0.00 1.57 2.15; Os 1.36 -0.79 2.15; Os -1.36 -2.37 0.00; Os -2.74 0.01 0.00; Os 1.37 -2.37 0.00; Os -1.37 2.37 0.00; Os 2.74 0.01 0.00; Os 1.37 2.37 0.00"}}}, "compared": {"each route's highest saddle over the guest on its lowest site, eV": {"by vacancies": {"r²SCAN": 6.4, "PBEsol": 6.66, "RPBE": 6.01, "optB86b-vdW": 6.34}}}, "run_times": ["r²SCAN relaxation of the perfect supercell, in our DFT code (96 atoms): 90 s on 16 vCPUs (AMD EPYC).", "r²SCAN single points at the full cutoff, on the fine mesh with a search for lower electronic states, and on the coarse mesh, in our DFT code (96 atoms): 1,762 s on 16 vCPUs (AMD EPYC).", "single points in PBEsol, RPBE, optB86b-vdW, in our DFT code (96 atoms): 238 s on 8 vCPUs (AMD EPYC).", "relaxations of a reference crystal or molecule in each functional, in our DFT code, 4 runs (1 to 2 atoms): 5 to 28 s each on 8 vCPUs (AMD EPYC, AMD EPYC 9755).", "a search for single sites' forms with the learned potential PET-OMat-S 1.0, which only proposes structures (96 atoms): 33 s on 4 vCPUs (Intel Xeon).", "r²SCAN relaxations of one site, in our DFT code (96 atoms): 345 s on 8 vCPUs (AMD EPYC 9755).", "r²SCAN single points at the full cutoff, on the fine mesh with a search for lower electronic states, and on the coarse mesh, in our DFT code (96 atoms): 75 s on one H100.", "single points in PBEsol, RPBE, optB86b-vdW, in our DFT code (96 atoms): 15 s on one H100."]}